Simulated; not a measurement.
{"formula": "C11H7ClO3", "space_group": "P-1", "property": "spin–orbit splittings at the band edges", "method": {"name": "r²SCAN with spin–orbit coupling", "program": "dft", "known_error": "In our tests on 11 semiconductors with no atom heavier than tellurium, r²SCAN's split-off energies were typically 5% under the measured ones (in Carrier and Wei, arXiv:cond-mat/0403409), while its gaps are usually too narrow, and its spin splittings have had only one test against measurement (Sakano et al., arXiv:1205.3005)."}, "notes": ["The bands, and so the gap, were made self-consistent with spin–orbit coupling, with no atom moved.", "The crystal has an inversion, which with time reversal keeps every level twofold, so no band's spins are split.", "Coordinates of k are in the reciprocal axes of the conventional cell.", "The remaining notes are on the crystal's structure and ground state.", "In a crystal of molecules, the gap in r²SCAN+rVV10 was typically 35 to 45% narrower than by G₀W₀ in our tests."], "values": {"r²SCAN_gap_without_the_coupling_eV": 2.43, "r²SCAN_gap_with_the_coupling_eV": 2.43, "valence_top_at": "zone-boundary point k = (0, 0, 0.5)", "conduction_bottom_at": "zone-boundary point k = (0, 0.5, −0.5)", "valence_spin_splitting_meV": 0, "valence_spin_splitting_coefficient_α_eV_Å": 0, "conduction_spin_splitting_meV": 0, "conduction_spin_splitting_coefficient_α_eV_Å": 0}, "structure": {"cell": {"a": 3.8, "b": 10.915, "c": 10.958, "alpha": 97.16, "beta": 88.58, "gamma": 100.26}, "sites": [["C", "2i", 0.0166, 0.1201, 0.2495], ["C", "2i", 0.0099, 0.7549, 0.7617], ["C", "2i", 0.1028, 0.8724, 0.2771], ["C", "2i", 0.0917, 0.1023, 0.8264], ["C", "2i", 0.1252, 0.3374, 0.3308], ["C", "2i", 0.123, 0.9816, 0.839], ["C", "2i", 0.181, 0.0932, 0.3538], ["C", "2i", 0.2299, 0.3377, 0.9161], ["C", "2i", 0.2667, 0.2043, 0.9201], ["C", "2i", 0.2842, 0.3093, 0.4353], ["C", "2i", 0.3134, 0.1868, 0.4471], ["H", "2i", -0.0493, 0.3477, 0.9117], ["H", "2i", 0.1419, 0.7343, 0.8413], ["H", "2i", 0.2647, 0.9637, 0.9179], ["H", "2i", 0.3557, 0.3705, 0.8324], ["H", "2i", 0.3586, 0.3939, 0.9973], ["H", "2i", 0.387, 0.3835, 0.5071], ["H", "2i", 0.4443, 0.1651, 0.5263], ["O", "2i", 0.1785, 0.7732, 0.296], ["O", "2i", 0.2194, 0.9737, 0.3653], ["O", "2i", 0.4502, 0.1767, 0.9995], ["Cl", "2i", 0.0942, 0.4921, 0.3185]], "relaxed_in": "r²SCAN+rVV10", "starting_structure": "a measured one from the Crystallography Open Database"}, "ground_state": {"method": "r²SCAN+rVV10", "program": "dft", "energy_above_hull_meV_per_atom": 261, "magnetic_order": "none"}, "notes_on_the_results": {"notes": ["Without the coupling, neither edge is a threefold level that lies clear of the other bands, so no split-off energy is given.", "The remaining notes are on the crystal's structure and ground state.", "Its volume ends 7% smaller than in the measured structure from which it began. The calculation leaves out thermal and zero-point expansion."]}, "run_times": {"this_property": ["r²SCAN single point, 2 runs (44 atoms): 5 s (24 k-points) and 17 s (90 k-points) on 16 vCPUs.", "r²SCAN single point with band energies, 2 runs (44 atoms, 24 k-points): 8 s (bands at 45 k-points) and 18 s (bands at 105 k-points) on 16 vCPUs (AMD EPYC).", "r²SCAN+SOC single point with band energies (44 atoms, 24 k-points, with a search for the band edges over many further k-points): 19 s on 16 vCPUs (AMD EPYC).", "Together these used 18 vCPU-minutes."]}}